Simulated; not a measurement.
{"formula": "SbOF", "space_group": "Pnma", "property": "point defect", "of": {"defect": "O on F's site"}, "method": {"name": "HSE06 supercell at one k-point, with the atoms held where r²SCAN+rVV10 left them after a search in PBEsol, and corrected for its size", "program": "VASP 6.6.1, with our DFT code for the band gap and the permittivities, and pydefect 0.10.1 for the correction", "known_error": "This sort of defect wasn't checked systematically, but donors' levels deeper than 0.1 eV were 0.3 eV from measured ones on average, and anion vacancies' 0.5 eV; it binds localised holes less deeply than our study in r²SCAN, by up to 2 eV in the widest gaps."}, "notes": ["Charges from +1 to −1 were calculated, in a supercell of 48 atoms whose images lie 9.8 Å apart. There, at one mean-value k-point, away from Γ, VASP relaxed eight defect structures with PBEsol, and then, with r²SCAN+rVV10, the best at each charge that the defect held. A relaxation stops, often at its first step in the second functional, once it is predicted to gain under 4 meV more in the first or 8 meV in the second, and that gain is counted. One that runs out of steps may have up to 50 meV left. The size correction (after Kumagai and Oba) uses a static permittivity of 7 to 44 by axis.", "Only the nearest neighbours are listed, so longer bonds may be left out.", "The remaining notes are on the crystal's structure and ground state.", "The gap in r²SCAN+rVV10 is typically 20 to 30% too narrow, by our tests."], "caution": "Some of these results are doubtful; see the notes after them.", "structure": {"cell": {"a": 8.861, "b": 4.074, "c": 5.36}, "sites": [["Sb", "4c", 0.0718, 0.25, 0.2188], ["O", "4c", 0.4426, 0.25, 0.5891], ["F", "4c", 0.2666, 0.25, 0.0428]], "relaxed_in": "r²SCAN+rVV10", "starting_structure": "a measured one from the Crystallography Open Database"}, "values": {"host_band_gap_eV": 4.18, "stable_charges": [1, -1], "transition_levels": [{"charges": "+1/-1", "above_valence_band_eV": 1.0, "below_conduction_band_eV": 3.18}]}, "ground_state": {"method": "r²SCAN+rVV10", "program": "our DFT code", "energy_above_hull_meV_per_atom": 0, "magnetic_order": "none"}, "notes_on_the_results": {"notes": ["VASP then ran HSE06 on four of the defect's structures and on the perfect cell, with the atoms held. Those are the states that were stable in r²SCAN or might become so, and the hybrid hasn't tested any other charge. The valence-band top is the perfect cell's highest level, moved by r²SCAN's step from its k-point to the true top, and the gap of 4.2 eV is HSE06's by our DFT code. These values leave out spin–orbit coupling, which narrows the ground state's gap by 0.03 eV.", "As the Fermi level rises through the gap, the defect's charge goes from +1 to −1. (+1/−1) lies 1.00 eV above the valence-band top and 3.18 eV below the conduction-band bottom. It takes more than one electron at once (negative U), and there the charge 0 lies 0.12 eV higher.", "Counting from the valence-band top, the study from r²SCAN+rVV10's energies, in the same gap, has (+1/0) unsettled at 0.86 eV; (0/−1) at 0.95 eV. That study's energy at a charge of 0 isn't plain r²SCAN's, whose self-interaction tends to spread a carrier. The trapped hole's energy is taken from its orbital, as calculated in the same structure without that carrier.", "At a charge of −1, it has 1 Sb at 1.92 Å, where F had 1 Sb at 1.97 Å, and lies 0.4 Å off the site. At a charge of +1, it has 2 Sb at 1.95 to 2.03 Å, where F had 1 Sb at 1.97 Å, and lies 1.4 Å off the site, and one F atom has moved 1.1 Å towards the defect's site.", "With self-interaction taken out, the study in r²SCAN traps a hole 0.95 eV from the valence-band top, at a charge of 0. Methods can differ by half an eV or more on such a carrier, even on one structure.", "HSE06 often makes so wide a gap too narrow, by a few tenths of an eV or, in the widest, by over 2 eV, so levels may lie further from one edge or both than is given, and one just inside the true gap may be missed."]}, "run_times": {"this_property": ["Our DFT code, r²SCAN single point, 2 runs (12 atoms): 7 s (48 k-points) and 9 s (180 k-points) on 4 vCPUs (AMD EPYC).", "Our DFT code, r²SCAN single point with band energies, 4 runs (12 atoms): from 9 s (48 k-points, bands at 6 k-points) to 19 s (48 k-points, bands at 84 k-points) on 4 vCPUs (AMD EPYC), summing to 52 s.", "Our DFT code, HSE06 single point with band energies (12 atoms, 32 k-points, bands at 3 k-points): 36 s on 16 vCPUs (AMD EPYC).", "Our DFT code, r²SCAN DFPT Γ-point phonons, permittivity and Born charges with their ground state (12 atoms, 48 k-points, further k-points of its own for the field's response): 24 s on 16 vCPUs (AMD EPYC).", "pydefect, finite-size charge corrections, 13 runs: 2 to 4 s each on 4 vCPUs, summing to 35 s.", "Its runs, timed or not, include those on the perfect crystal, and the semilocal search for the defect's structures."]}}